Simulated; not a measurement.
{"formula": "KAu(IO3)4", "space_group": "P1", "property": "spin–orbit splittings at the band edges", "method": {"name": "r²SCAN with spin–orbit coupling", "program": "dft", "known_error": "In our tests on 11 semiconductors with no atom heavier than tellurium, r²SCAN's split-off energies were typically 5% under the measured ones (in Carrier and Wei, arXiv:cond-mat/0403409), while its gaps are usually too narrow, and its spin splittings have had only one test against measurement (Sakano et al., arXiv:1205.3005)."}, "notes": ["The bands, and so the gap, were made self-consistent with spin–orbit coupling, with no atom moved.", "Coordinates of k are in the reciprocal axes of the conventional cell.", "The remaining notes are on the crystal's structure and ground state.", "In our tests on compounds of Rh, Ir, Pd, Pt or Au with oxygen or a halogen, the gap in r²SCAN was typically 30 to 50% narrower than HSE06's, which may itself be too wide."], "values": {"r²SCAN_gap_without_the_coupling_eV": 2.56, "r²SCAN_gap_with_the_coupling_eV": 2.54, "valence_top_at": "near k = (0.27, 0.44, −0.29)", "conduction_bottom_at": "near k = (0.08, 0.38, −0.33)", "valence_spin_splitting_meV": 69, "conduction_spin_splitting_meV": 57, "conduction_spin_splitting_coefficient_α_eV_Å": 0.25}, "structure": {"cell": {"a": 5.745, "b": 7.258, "c": 8.151, "alpha": 105.17, "beta": 93.59, "gamma": 112.18}, "sites": [["K", "1a", 0.0011, 0.0013, 0.0015], ["Au", "1a", 0.223, 0.9982, 0.4874], ["I", "1a", 0.3102, 0.6874, 0.699], ["I", "1a", 0.3171, 0.6434, 0.1785], ["I", "1a", 0.6206, 0.3458, 0.8588], ["I", "1a", 0.6921, 0.3085, 0.3505], ["O", "1a", 0.0327, 0.4028, 0.1152], ["O", "1a", 0.075, 0.7651, 0.5874], ["O", "1a", 0.1213, 0.8012, 0.2496], ["O", "1a", 0.1604, 0.6825, 0.8866], ["O", "1a", 0.2918, 0.2016, 0.7205], ["O", "1a", 0.3491, 0.231, 0.3839], ["O", "1a", 0.4494, 0.6528, 0.388], ["O", "1a", 0.4902, 0.3293, 0.0536], ["O", "1a", 0.5697, 0.9425, 0.7758], ["O", "1a", 0.6293, 0.5988, 0.8675], ["O", "1a", 0.6758, 0.0567, 0.2336], ["O", "1a", 0.8312, 0.3303, 0.564]], "relaxed_in": "r²SCAN", "starting_structure": "a calculated one from the Materials Project"}, "ground_state": {"method": "r²SCAN", "program": "dft", "energy_above_hull_meV_per_atom": 0, "magnetic_order": "none"}, "notes_on_the_results": {"notes": ["Without the coupling, neither edge is a threefold level that lies clear of the other bands, so no split-off energy is given.", "Spins at the valence edge: the band's two branches lie 69 meV apart, with their spins roughly along [2 3 1]. The edge is a valley away from the k-points at which time reversal makes them meet, so it has no linear coefficient. Of such points the band comes nearest to the edge at the zone-boundary point k = (0.5, 0, −0.5), 65 meV lower, near which its branches part by 2αk, with α of 0.18 eV Å roughly along [1 0 2], 0.09 roughly along [2 3 1], and next to nothing at right angles to both.", "Spins at the conduction edge: the band's two branches lie 57 meV apart. The edge lies 0.167 Å⁻¹ from the zone-boundary point k = (0, 0.5, −0.5), where time reversal makes them meet, and 23 meV lower than the band there. Near that point they part by 2αk, with a linear coefficient α of 0.25 eV Å along [0 1 −2] and next to nothing across it. The spins keep mostly to one axis, roughly along [1 2 0]. Their component along it makes up 96% of their squared length, with each direction of k weighted by its splitting squared. Rashba's pattern makes up 22% of the spins' squared length, with the same weights."]}, "run_times": {"this_property": ["r²SCAN+SOC single point with band energies (18 atoms, 36 k-points, with a search for the band edges over many further k-points): 93 s on 16 vCPUs (AMD EPYC)."]}}